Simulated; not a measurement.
{"formula": "Ni2MnIn", "space_group": "I4/mmm", "property": "magnetocrystalline anisotropy and orbital moments", "method": {"name": "r²SCAN with spin–orbit coupling, in the projected form, by second variation, summed by tetrahedra", "program": "dft", "known_error": "On 20 ferromagnetic metals in our tests, given their measured structures and orders, it had the measured easy direction for 16 and the anisotropy constant within a factor of two for 10, but another order can reverse its sign. r²SCAN has no unique form for spins that can tilt. On 60 random magnets with small cells, in the DFT code but with smearing, older PAW data and coarser k-meshes, the spin–orbit part in its multicollinear form, which we trust less, differed from the projected form's by a median of 21%, and had the other sign for 6. In the projected form, second variation came within 10% of self-consistent runs for 56 of the 58 of those that had both."}, "notes": ["The anisotropy is for 0 K, and includes the dipolar energy. We haven't tested the orbital moments against measurements.", "The remaining notes are on the crystal's structure and ground state.", "r²SCAN can give a metal moments that are too large, or that the real one lacks, and can choose the wrong order."], "values": {"anisotropy_constant_MJ_per_m3": -0.52, "anisotropy_energy_meV_per_magnetic_atom": -0.059, "easy_plane_at_right_angles_to": "c", "direction_is_clear_of_the_k_point_error": true, "field_that_turns_it_out_of_the_plane_T": 1.2, "spin_magnetisation_T": 1.06, "orbital_moments_μB": {"spins along c": {"Ni": 0.045, "Mn": 0.018}, "spins along a": {"Ni": 0.032, "Mn": 0.017}}}, "measured": ["Measured on Ni2MnIn (Fm-3m): saturation moment per atom 1.1 μB (powder, ground-state spontaneous magnetisation).", "Measured on Ni2MnIn (Fm-3m): saturation moment per atom 1.1 μB.", "Measured on Ni2MnIn (L21, Fm-3m): saturation moment per atom 1.11 μB (spontaneous magnetisation at 4.2 or 5 K)."], "structure": {"cell": {"a": 4.117, "c": 6.463}, "sites": [["Ni", "4d", 0, 0.5, 0.25], ["Mn", "2a", 0, 0, 0], ["In", "2b", 0, 0, 0.5]], "relaxed_in": "r²SCAN", "starting_structure": "a calculated one from the Alexandria database"}, "ground_state": {"method": "r²SCAN", "program": "dft", "energy_above_hull_meV_per_atom": 44, "magnetic_order": "ferromagnetic"}, "notes_on_the_results": {"notes": ["Spin–orbit coupling is added to the collinear state by second variation. In r²SCAN the spin moments within atomic spheres are Ni 0.60, Mn 3.85, In −0.03 μB. The magnetic atoms are taken to be those of Ni and Mn.", "The spins lie in the plane at right angles to c. Along c they cost 0.059 meV per magnetic atom more, so K = −0.52 MJ/m³, to within about 0.03 from the k-points and how they are summed.", "In meV per magnetic atom, the energy along a less that along c is made of −0.055 from spin–orbit coupling in second variation with smearing, −0.007 from removing the smearing and +0.002 from the dipolar fields between the atoms (without a sample's shape). Half the change in each element's spin–orbit energy is Ni −0.027, Mn −0.011, In −0.018. That splits what two elements cause together equally between them, and would add up to the first part if second order were exact.", "Orbital moments are means over a site's atoms, projected on orthogonalised (Löwdin) atomic orbitals, in second variation, and positive where parallel to the atom's spin.", "As a magnet it has no easy axis, and so no magnetic hardness.", "The dipolar part is summed over the spin density of the run without spin–orbit coupling. It leaves out each atom's field on itself, taking an atom to be all the points that lie nearest to it.", "In its projected form, r²SCAN sees the spin density only along the direction that is being tested, so a tilt of the spins away from that direction has no exchange field.", "The finest k-mesh has 5,832 points. The directions' energies are summed on it by tetrahedra, which have no smearing but converge more slowly with the k-mesh. The density, the spin and orbital moments and the elements' shares have a Gaussian smearing of 0.1 eV. The PAW data and the cutoff, of 528 eV, are the defaults of the DFT code."]}, "run_times": {"this_property": ["r²SCAN single point (4 atoms, 9×9×9 k-mesh, spin-polarised): 8 s on 4 vCPUs (AMD EPYC).", "NumPy and SciPy, dipolar sum over the spin density: 1 s on 4 vCPUs (AMD EPYC).", "r²SCAN single point with force-theorem magnetic anisotropy, continued from the converged state (4 atoms, 9×9×9 k-mesh, 18×18×18 k-mesh for the non-self-consistent bands, spin-polarised): 47 s on 4 vCPUs (AMD EPYC).", "Together these used 3.7 vCPU-minutes."]}}